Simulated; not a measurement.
{"fragment": "cyclo[CCH(O)CH2CH2CCHCH2CH2]", "formula": "C8H10O", "face": "Ru(0001)", "about": "Part of a network of reactions for the thermal atomic layer deposition of Ru on itself. The slab was cut from the crystal at rev-vdW-DF2's lattice (a = 2.711, c = 4.276 Å), and is 6.4 Å thick, with its lowest 50% of atoms held. In rev-vdW-DF2's tests of this slab with Cl, CO and an adatom, a finer k-mesh than the energies' moved an energy of adsorption by up to 0.01 eV (0.5%), a wider cell (where the site was the same) by 0.01 eV (0.6%), and more held layers by 0.07 eV (3.3%), where the percentages are of those energies' mean size.", "method": "Plane-wave PAW DFT. rev-vdW-DF2 made the structures and vibrations, from starts that learned potentials proposed, and r²SCAN+rVV10, optB88-vdW and RPBE are single points on those structures. optB88-vdW is close kin to rev-vdW-DF2, so their agreement shows little, and RPBE has no dispersion, so it binds large fragments too weakly. A star marks what is adsorbed. Each fragment is alone in its cell on a clean face, where a film that grows is crowded and rough. Energies are electronic, with no zero-point energy unless they say so. The slab is Ru64, with its lowest 32 atoms held, in a cell of 1.02 nm² by 25 Å, with a dipole correction. Its k-mesh is 2×2 shifted for structures and 3×3 shifted for energies, which are extrapolated from a Gaussian smearing of 0.2 eV. Each energy had a search for lower electronic states. rev-vdW-DF2's also tested for a magnet, and the other methods have spin only where it found one. Free molecules and solids were relaxed in rev-vdW-DF2 too, in cells and meshes of their own, and each method has one cutoff for them and the slab. Atoms count as bonded within 1.22 times the sum of their covalent radii plus 0.1 Å, and hollows of different stacking aren't told apart. Wavenumbers are with the slab held still, so by the reduced mass the stretch of a bond to one of its atoms is too low, by up to about half where that atom is much the lighter.", "search": "The learned potential PET-MAD relaxed 112 starts, which were made by docking it at random sites. It then tried 96 changes to the lowest. Another learned potential relaxed 144 more starts. DFT relaxed 5 of the proposed structures.", "known_errors": ["Against 9 binding energies of H, O and small molecules on Ru, Rh and Ir, derived from measurements, the mean absolute error was 0.33 eV (29% of the mean size) in rev-vdW-DF2, 0.49 (43%) in r²SCAN+rVV10, 0.33 (29%) in optB88-vdW and 0.29 (25%) in RPBE. In rev-vdW-DF2, all of them were too strong. RPBE's error is mostly that of NH₃ and two alkanes, which it binds too weakly or not at all. In rev-vdW-DF2, 7 differences between them of over 0.2 eV (0.61 on average) were 25% off, and 100% had the right sign. So rev-vdW-DF2 missed our pass mark (0.2 eV and 25%, with differences under 50% off and 85% right in sign). Trends between faces are barely tested. No measured case had a halogen, a precursor or a large ligand, or was on Mo or a compound.", "A random 75 early fragments were searched again, about three times as hard and from another seed. In rev-vdW-DF2 that found a state over 0.1 eV lower (3% of a mean formation energy) in 6 of them, by at most 0.8 eV. The larger ones among them had had about 50 to 65 starts on PET-MAD, where later ones have 112."], "first_starts_that_became_something_else_on_PET-MAD": {"cyclo[C(O)CCH2CH2CHCCH2CH2]* + H*": 10, "cyclo[C(O)CH2CH2CHCCH2CH2CH]*": 8, "[O][CH]1[CH2][CH2][C]2[CH][CH2][CH2][C]21*": 7, "cyclo[CCCH2CH2CH(O)CHCH2CH2]*": 6, "others": 20}, "formation_energy_eV": {"reaction": "H2O(g) + 8 CH4(g) → cyclo[CCH(O)CH2CH2CCHCH2CH2]* + 12 H2(g)", "rev-vdW-DF2": 6.75, "r²SCAN+rVV10": 7.55, "optB88-vdW": 6.84, "RPBE": 10.37, "range": "3.62 eV, 46% of their mean size (0.80 eV without RPBE)", "signs": "agree"}, "in_rev-vdW-DF2": {"bonded": "O to 1 Ru; C to 2 Ru (×2); H to 1 Ru; C to 1 Ru", "bonds_to_the_slab_Å": {"O1–Ru(s)": [1.96], "C4–Ru(s)": [2.11, 2.12], "H6–Ru(s)": [1.89], "C11–Ru(s)": [2.19], "C13–Ru(s)": [2.08, 2.1]}, "own_bonds_Å": {"O1–C2": 1.42, "C2–C4": 1.52, "C4–C5": 1.52, "C5–H6": 1.16, "C5–C8": 1.54, "C8–C11": 1.53, "C11–C13": 1.48, "C13–C14": 1.52, "C2–C17": 1.55, "C14–C17": 1.54}, "bader_charge_e": -1.08, "bader_charges_e": {"O1": -0.96, "C2": 0.51, "C4": -0.31, "C5": -0.01, "C8": 0.04, "C11": -0.14, "C13": -0.29, "C14": 0.04, "C17": 0.04}, "work_function_eV": {"clean": 5.3, "with_it": 4.35}, "d_band_centre_of_the_bonded_atoms_when_clean_eV": -1.46, "largest_move_of_a_slab_atom_Å": 0.1, "wavenumbers_cm-1": "106 118 156 182 228 269 289 331 360 371 393 426 436 499 552 614 631 677 781 783 801 822 850 885 908 943 967 971 1005 1033 1052 1103 1111 1122 1141 1172 1179 1214 1232 1239 1256 1298 1303 1394 1403 1437 1520 2304 2573 2810 2874 2885 2898 2901 2949 2954 2999", "poses_and_their_eV_above_it_on_the_structures_mesh": [["O to 1 Ru; C to 2 Ru (×2); H to 1 Ru; C to 1 Ru", 0.0], ["O to 1 Ru; C to 2 Ru (×3); H to 1 Ru", 0.03], ["O to 2 Ru; C to 2 Ru (×3); H to 1 Ru", 0.08], ["O to 2 Ru; C to 2 Ru (×3); H to 1 Ru", 0.11], ["O to 2 Ru; C to 3 Ru; C to 1 Ru (×2); H to 1 Ru; C to 2 Ru", 0.19]], "structure_Å": "O1 0.00 0.00 1.98; C2 1.00 -0.75 2.65; H3 1.50 -0.06 3.36; C4 2.07 -1.31 1.71; C5 3.19 -2.05 2.43; H6 4.19 -2.11 1.85; H7 3.57 -1.42 3.26; C8 2.90 -3.48 2.95; H9 2.49 -3.42 3.98; H10 3.86 -4.02 3.04; C11 1.94 -4.29 2.09; H12 1.79 -5.29 2.54; C13 0.67 -3.64 1.67; C14 -0.29 -2.99 2.65; H15 -0.71 -3.76 3.33; H16 -1.21 -2.60 2.12; C17 0.28 -1.83 3.48; H18 0.98 -2.22 4.24; H19 -0.53 -1.33 4.03; Ru(s) -0.06 -0.03 0.02; Ru(s) 1.27 -2.39 0.09; Ru(s) 2.63 -0.09 0.07; Ru(s) 4.03 -2.40 -0.01; Ru(s) 2.67 -4.76 0.07; Ru(s) -0.07 -4.72 0.06"}, "run_times": ["a search for a fragment's poses with the learned potential PET-MAD (83 atoms): 467 s on 16 vCPUs (Intel Xeon).", "relaxations with a learned potential, and not DFT (83 atoms): 13 s on one shared H100.", "rev-vdW-DF2 relaxation of a slab, 6 runs (64 to 83 atoms): 29 to 417 s each on 16 vCPUs (AMD EPYC, Intel Xeon).", "rev-vdW-DF2 single point on a slab, with a search for lower electronic states, 4 runs (64 to 83 atoms): 18 to 432 s each on 16 vCPUs (AMD EPYC).", "r²SCAN+rVV10 single point on a slab, with a search for lower electronic states, 2 runs (64 to 83 atoms): 115 to 150 s each on 16 vCPUs (AMD EPYC).", "optB88-vdW single point on a slab, with a search for lower electronic states, 2 runs (64 to 83 atoms): 35 to 54 s each on 16 vCPUs (AMD EPYC).", "RPBE single point on a slab, with a search for lower electronic states, 2 runs (64 to 83 atoms): 31 to 105 s each on 16 vCPUs (AMD EPYC).", "rev-vdW-DF2 force constants of an adsorbate by finite differences in the DFT code, 4 runs (83 atoms): 405 to 817 s each on 16 vCPUs (AMD EPYC, Intel Xeon)."]}